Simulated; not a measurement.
{"material": "Hf0.5Zr0.5O2 with Si on 6.25% of the cation sites, as a (001) film at +1% biaxial strain", "wanted": "its permittivity, stiffness and piezoelectric constants", "series": ["Hf0.5Zr0.5O2 with 2 Si on cation sites, in a cell of 32 formula units, as a (001) film: the strain changes", "Fluorite oxides with 2 Si on cation sites, in a cell of 32 formula units, as a (001) film at +1% strain: the host changes", "Hf0.5Zr0.5O2 with 2 X on cation sites, in a cell of 32 formula units, as a (001) film at +1% strain: the element X changes"], "method": "Plane-wave PAW DFT in our DFT code, at 0 K, in a neutral periodic cell of 32 formula units, Hf15Zr15Si2O64, with a smooth cutoff centred at 570 eV (510 in HSE06). Structures were searched with the learned potential PET-MAD, and relaxed on the forces of r²SCAN+rVV10. The cations are in one fixed quasi-random arrangement. The search for the tetragonal phase leans against forms in which Hf and Zr lose their eighth bond, so such a form can lie lower. The film is a bulk cell with no surfaces, whose plane is held at this strain from the same composition's stress-free polar phase (positive is tensile). It can stretch and shear out of that plane. The other phases are clamped to that plane, each in the lowest of the orientations that fit it best. One that wasn't found may last in an orientation that fits less well. Values in r²SCAN, PBEsol and LDA are each relaxed again in that functional, on its own lattice. Gaps are between the last filled and the first empty level on four k-points that include Γ, after a search for lower electronic states, and HSE06's are on the r²SCAN+rVV10 structures. Optical permittivities and Born charges are by perturbation theory, on k-points that our DFT code refines. The ions' harmonic response, the stiffness and the Berry phases are by finite differences on the k-point (¼, ¼, ¼).", "definitions": "Permittivities are relative and at fixed strain, stiffnesses are at fixed field, and piezoelectric constants are the proper ones. All are those of one domain, with no part from moving walls, hopping defects or a change of phase. Axes 1, 2 and 3 are x, y and z, which lie along or near each cell's a, b and c. In the polar phase a is the long axis, and c points along the polarisation as counted from the fluorite structure. The tetragonal phase has a cell like the fluorite's, and its fourfold axis is that of its largest shift, which is usually a. d33f is along the normal of the film, with the plane across it clamped. A mean is a third of the trace. Stiffnesses are the slopes of the stress in the strained state, and C13 is that of σ3. The effective polar frequency is that at which one vibration with all the Born charges' strength would give the ions' part of the permittivity. The shifts are means along axis 3, for a field or a strain along it, and linearity is tested only there. Coordinations are Hoppe's effective ones.", "known_errors": ["Mean errors of r²SCAN+rVV10 against measurements at room temperature, with marks that were set beforehand: monoclinic and polar fluorites' static permittivity, 17% on 4 values (mark 25%); bulk yttria-stabilised zirconia's static permittivity, 21% on 4 values (mark 20%) and 44% on 1 change with doping, which misses; doped tetragonal and cubic films' static permittivity, 41% on 6 values (mark 25%), which misses; yttria-stabilised zirconia's optical permittivity, 9% on 1 value (mark 10%).", "For HfO2 and its alloys alone, the sizes were off by these amounts: static permittivity −31 to +145% (8 values).", "For ZrO2 and its alloys alone, the sizes were off by these amounts: static permittivity −11 to +27% (6 values); optical permittivity +9% (1 value).", "Laboratories differ by up to about half on these permittivities. Stiffnesses, piezoelectric constants, strained films and uncompensated vacancies weren't checked against measurements.", "Against denser k-meshes, in one or two doped cells, the semilocal permittivities, stiffnesses and e33 moved by 0.2% at most, and the shears' e by under 2%, but the one k-point splits tetragonal HfO2's two equal principal values by up to 6%.", "In 16 polar cells VASP, along our DFT code's patterns of shifts, differed on average by 2.9% in the ions' part of ε33, 3.7% in e33 and 0.6% in C33.", "In 3 doped hafnias, the standard deviation between two or three quasi-random arrangements was 0 to 2% in the monoclinic phase's mean static permittivity, 1 to 5% in the polar one's, 18 to 39% in the tetragonal one's and 7 to 43% in e33.", "In 5 doped zirconias, the standard deviation between two or three quasi-random arrangements was 0 to 1% in the monoclinic phase's mean static permittivity, 1 to 10% in the polar one's, 2 to 7% in the tetragonal one's and 3 to 32% in e33."], "doubts": ["Some of these results are doubtful; see the notes after them."], "phases": {"polar orthorhombic (Pca2₁)": {"not_found": "It distorted past our own limits for counting it as that phase, or changed its variant. It ended 0.27 Å rms from the pure polar phase, with 3 atoms over 0.7 Å from its sites, and 30% of the way to the Pbcn phase."}, "tetragonal (P4₂/nmc)": {"orientation": "It has its fourfold axis in the film's plane.", "mean_static_permittivity": {"r²SCAN+rVV10": 30.6, "r²SCAN": 27.0, "PBEsol": 28.5, "LDA": 41.0}, "static_permittivity_normal_to_the_film": {"r²SCAN+rVV10": 36.3, "r²SCAN": 31.5, "PBEsol": 33.4, "LDA": 52.9}, "static_permittivity's_principal_values": {"r²SCAN+rVV10": [19.3, 28.9, 43.7], "r²SCAN": [19.2, 28.2, 33.6], "PBEsol": [20.1, 28.4, 37.0], "LDA": [20.0, 28.5, 74.5]}, "mean_optical_permittivity": {"r²SCAN+rVV10": 4.74, "r²SCAN": 4.71, "PBEsol": 5.15, "LDA": 5.16}, "gap_eV": {"r²SCAN+rVV10": 4.64, "r²SCAN": 4.64, "PBEsol": 4.1, "LDA": 4.11, "HSE06": 5.81}, "lattice_constants_A": {"r²SCAN+rVV10": [5.347, 5.073, 5.016], "r²SCAN": [5.373, 5.085, 5.03], "PBEsol": [5.336, 5.068, 5.015], "LDA": [5.279, 5.029, 4.971]}, "share_of_Hf_and_Zr_with_eight_bonds_of_those_that_vacancies_allow": {"r²SCAN+rVV10": 0.4, "r²SCAN": 0.3, "PBEsol": 0.3, "LDA": 0.47}, "what_explains_them_in_r²SCAN+rVV10": {"angles_deg": [89.9, 85.8, 90.0], "volume_per_cation_site_A3": 33.92, "density_g_per_cm3": 7.841, "by_element": {"Si": {"coordination": 4.0, "bond_A": 1.67, "bader_charge_e": 3.31, "mean_born_charge_e": 3.91, "shift_against_O_pm_per_MV_per_cm": 2.22}, "Hf": {"coordination": 6.1, "bond_A": 2.112, "bader_charge_e": 2.73, "mean_born_charge_e": 5.19, "shift_against_O_pm_per_MV_per_cm": 1.77}, "Zr": {"coordination": 6.4, "bond_A": 2.142, "bader_charge_e": 2.69, "mean_born_charge_e": 5.27, "shift_against_O_pm_per_MV_per_cm": 2.44}, "O": {"coordination": 2.9, "bond_A": 2.071, "bader_charge_e": -1.37, "mean_born_charge_e": -2.58}}, "mean_stress_in_the_plane_GPa": 3.8, "anions'_mean_tetragonal_shift_along_a_b_c_A": [0.37, 0.01, 0.03], "effective_polar_frequency_per_cm": 254, "ions'_part_of_the_permittivity_33": {"linear": 31.4, "between fields of ±1 MV/cm": 48.3}}}, "monoclinic (P2₁/c)": {"orientation": "It has its long axis (when stress-free) in the film's plane and its twofold axis in the film's plane.", "mean_static_permittivity": {"r²SCAN+rVV10": 18.0, "r²SCAN": 18.3, "PBEsol": 19.0, "LDA": 18.0}, "static_permittivity_normal_to_the_film": {"r²SCAN+rVV10": 20.4, "r²SCAN": 20.8, "PBEsol": 21.3, "LDA": 20.4}, "static_permittivity's_principal_values": {"r²SCAN+rVV10": [15.4, 18.0, 20.5], "r²SCAN": [15.6, 18.3, 21.0], "PBEsol": [16.7, 19.0, 21.4], "LDA": [15.7, 17.9, 20.5]}, "mean_optical_permittivity": {"r²SCAN+rVV10": 4.62, "r²SCAN": 4.6, "PBEsol": 5.02, "LDA": 5.03}, "gap_eV": {"r²SCAN+rVV10": 4.52, "r²SCAN": 4.53, "PBEsol": 3.89, "LDA": 3.83, "HSE06": 5.65}, "lattice_constants_A": {"r²SCAN+rVV10": [5.347, 5.073, 5.14], "r²SCAN": [5.373, 5.085, 5.152], "PBEsol": [5.336, 5.068, 5.137], "LDA": [5.279, 5.029, 5.098]}, "what_explains_them_in_r²SCAN+rVV10": {"angles_deg": [90.2, 99.5, 90.0], "volume_per_cation_site_A3": 34.37, "density_g_per_cm3": 7.738, "by_element": {"Si": {"coordination": 4.4, "bond_A": 1.72, "bader_charge_e": 3.29, "mean_born_charge_e": 4.09, "shift_against_O_pm_per_MV_per_cm": 0.37}, "Hf": {"coordination": 6.5, "bond_A": 2.114, "bader_charge_e": 2.72, "mean_born_charge_e": 5.15, "shift_against_O_pm_per_MV_per_cm": 0.62}, "Zr": {"coordination": 6.5, "bond_A": 2.126, "bader_charge_e": 2.68, "mean_born_charge_e": 5.23, "shift_against_O_pm_per_MV_per_cm": 0.63}, "O": {"coordination": 3.1, "bond_A": 2.074, "bader_charge_e": -1.37, "mean_born_charge_e": -2.56}}, "mean_stress_in_the_plane_GPa": -1.4, "effective_polar_frequency_per_cm": 353, "ions'_part_of_the_permittivity_33": {"linear": 15.6, "between fields of ±1 MV/cm": 15.6}}}}, "changes": {"from": "Hf0.5Zr0.5O2 with Si on 6.25% of the cation sites, as a (001) film at 0% biaxial strain", "the tetragonal phase's static permittivity normal to the film, with its fourfold axis in the film's plane": {"r²SCAN+rVV10": 1.5, "r²SCAN": -4.2, "PBEsol": -3.3, "LDA": 16.9, "methods_agree_on_the_sign": "no", "note": "In at least one method the other case's tetragonal cell is far from its pure phase."}, "the monoclinic phase's static permittivity normal to the film, with its long axis (when stress-free) in the film's plane and its twofold axis in the film's plane": {"r²SCAN+rVV10": -0.6, "r²SCAN": -0.3, "PBEsol": -0.4, "LDA": -0.3, "methods_agree_on_the_sign": "yes", "note": "In at least one method the other case's monoclinic cell is far from its pure phase."}}, "r²SCAN+rVV10_structure_of_the_tetragonal_phase": {"cell_A": [[10.694, 0.0, 0.0], [0.0, 10.146, 0.0], [0.74, 0.024, 10.005]], "fractional_positions": {"Si": "0.0029 0.9732 0.9960; 0.2480 0.5253 0.2497", "Hf": "0.0035 0.9955 0.4924; 0.0170 0.2253 0.7583; 0.9955 0.5013 0.4926; 0.9890 0.7391 0.2400; 0.2397 0.2730 0.4889; 0.2340 0.7573 0.4831; 0.5196 0.2387 0.2671; 0.4865 0.2430 0.7493; 0.5078 0.5084 0.0050; 0.5092 0.4773 0.5066; 0.5072 0.7351 0.2536; 0.7438 0.0220 0.7431; 0.7391 0.2563 0.9846; 0.7770 0.2529 0.4962; 0.7428 0.7612 0.9903", "Zr": "0.9954 0.2253 0.2270; 0.9926 0.4741 0.9896; 0.0144 0.7425 0.7600; 0.2621 0.0248 0.2576; 0.2595 0.9982 0.7551; 0.2628 0.2745 0.0189; 0.2473 0.5025 0.7469; 0.2607 0.7563 0.0032; 0.4983 0.0016 0.0005; 0.4958 0.9778 0.4979; 0.4881 0.7358 0.7329; 0.7474 0.9869 0.2447; 0.7506 0.4961 0.2458; 0.7499 0.5173 0.7446; 0.7639 0.7635 0.5114", "O": "0.1633 0.1359 0.1364; 0.1034 0.1516 0.3852; 0.1682 0.1331 0.6391; 0.0819 0.0724 0.8861; 0.0926 0.3637 0.1098; 0.1719 0.4262 0.3616; 0.0909 0.3706 0.6097; 0.1554 0.3458 0.8621; 0.1681 0.6293 0.1561; 0.0746 0.6635 0.3991; 0.1536 0.6258 0.6284; 0.1005 0.6031 0.8803; 0.0790 0.8658 0.0890; 0.1498 0.8962 0.3631; 0.0963 0.8743 0.6123; 0.1758 0.8354 0.8445; 0.4103 0.1538 0.1327; 0.3544 0.1214 0.3971; 0.4189 0.0937 0.6464; 0.3391 0.1277 0.8870; 0.3316 0.4321 0.1400; 0.4110 0.3586 0.3911; 0.3446 0.3533 0.6382; 0.4110 0.3723 0.8963; 0.4230 0.6708 0.0935; 0.3294 0.6247 0.3419; 0.3975 0.6073 0.6093; 0.3495 0.6207 0.8642; 0.3329 0.9102 0.1061; 0.3963 0.8654 0.3663; 0.3472 0.8574 0.6168; 0.4144 0.8770 0.8675; 0.6645 0.1255 0.1240; 0.6022 0.0952 0.3694; 0.6596 0.1427 0.6209; 0.5936 0.1478 0.8791; 0.5903 0.3775 0.1352; 0.6613 0.3533 0.3802; 0.5932 0.3846 0.6511; 0.6619 0.4086 0.8946; 0.6600 0.6197 0.1154; 0.5849 0.5894 0.3557; 0.6470 0.6280 0.6122; 0.6004 0.6476 0.8686; 0.5892 0.8811 0.1323; 0.6474 0.8481 0.3774; 0.6043 0.8797 0.6335; 0.6646 0.9084 0.8903; 0.9222 0.0682 0.1065; 0.8528 0.1214 0.3559; 0.9158 0.1445 0.6080; 0.8443 0.1386 0.8565; 0.8458 0.3428 0.1196; 0.9199 0.3694 0.3624; 0.8388 0.4038 0.6008; 0.9041 0.3743 0.8519; 0.9150 0.5880 0.1377; 0.8369 0.6210 0.3768; 0.9028 0.6411 0.6256; 0.8519 0.6339 0.8759; 0.8280 0.8262 0.1501; 0.9019 0.8761 0.3766; 0.8532 0.8962 0.6305; 0.9194 0.8772 0.9020"}}, "notes_on_the_results": {"doubts": ["In every method the tetragonal cell has distorted with the cell's own period, and only 30 to 47% of the Hf and Zr that could have eight bonds keep them. That can halve its permittivity.", "The tetragonal phase's ions don't respond linearly to fields of ±1 MV/cm in r²SCAN+rVV10, so its linear values may hold only for much smaller ones."]}, "run_times": ["one phase's search with PET-MAD, and its r²SCAN+rVV10 relaxations in our DFT code, 3 runs (96 atoms): 593 to 823 s each on 4 vCPUs (AMD EPYC).", "one phase's search with PET-MAD, and its r²SCAN+rVV10 relaxations in our DFT code, 3 runs (96 atoms): 344 to 672 s each on 8 vCPUs (AMD EPYC).", "one phase's r²SCAN+rVV10 relaxations in our DFT code as a clamped film, with starts and steps from PET-MAD, 3 runs (96 atoms): 222 to 477 s each on 8 vCPUs (Intel Xeon).", "r²SCAN+rVV10 relaxations and responses to fields and strains, for 2 phases, in our DFT code (96 atoms): 2,032 s on 16 vCPUs (AMD EPYC).", "the phases relaxed again in r²SCAN, in our DFT code, with steps from PET-MAD (96 atoms): 423 s on 8 vCPUs (Intel Xeon).", "r²SCAN relaxations and responses to fields and strains, for 2 phases, in our DFT code (96 atoms): 818 s on 16 vCPUs (AMD EPYC).", "the phases relaxed again in PBEsol, in our DFT code, with steps from PET-MAD (96 atoms): 192 s on 8 vCPUs (Intel Xeon).", "PBEsol relaxations and responses to fields and strains, for 2 phases, in our DFT code (96 atoms): 1,107 s on 16 vCPUs (Intel Xeon Platinum 8488C).", "the phases relaxed again in LDA, in our DFT code, with steps from PET-MAD (96 atoms): 336 s on 8 vCPUs (Intel Xeon).", "LDA relaxations and responses to fields and strains, for 2 phases, in our DFT code (96 atoms): 521 s on 16 vCPUs (AMD EPYC).", "HSE06 single points in our DFT code, with a search for lower electronic states (96 atoms): 1,210 s on 16 vCPUs (AMD EPYC 9755)."]}